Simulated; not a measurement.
{"material": "Pd₂Al₃ with Pb on 4 of 12 Al sites", "family": "alloyed compounds of solder joints and wire bonds", "design": {"compound": "Pd2Al3", "pad_additive": "none", "pad_percent": 50, "solder_additive": "Pb", "solder_percent": 30}, "formula": "Pd2Al2Pb", "started_from": "a structure of the plain compound from a list of calculated crystals, which a learned potential may have relaxed", "space_group_of_that_start": "P-3m1", "method": "r²SCAN, at 0 K, with the cell and atoms relaxed and without spin–orbit coupling", "check_against_measurements": {"summary": "For plain compounds the change of volume passed its check against diffraction, where differences between two missed by 1.6 percentage points (root mean square, 106 crystals), or 2.1 for those of Fe and Co (19). So did an additive's effect on it in alloys without Fe or Co, missing by 0.8 in 10 series. The heat was compared with calorimetry on 52 crystals, and on 11 additions, whose effects it missed by 3.7 kJ for each mole of atoms, against a bar of 2.5, and the energy above rivals is unchecked.", "properties": {"change of volume": {"bar": "missed, with an error in an additive's effect of 1.01 percentage points in alloys with Fe or Co, the only ones that missed, against a bar of 1 and 1.7 for predicting no change", "least_change_taken_as_resolved": "2.2 percentage points"}, "heat of reaction": {"bar": "missed, with an error in a change of 11 kJ for each mole of atoms, against a bar of 8 and 27 for predicting no change", "least_change_taken_as_resolved": "11.1 kJ/mol of atoms"}}}, "warnings": "The compound is in the lowest of the ordered structures that were tried, which isn't always the one that is known, and it may form only when hot or under pressure. Most measured compounds of Cu, Ni, Fe and Co give out more heat than is calculated, so a positive heat needn't mean that one doesn't form. The rivals are the elements and a list of binary compounds, calculated in the same way, with no solid solutions or ternary compounds. Phonons aren't tested.", "volume_change_on_forming_from_the_solid_elements_percent": 0.81, "heat_of_formation_kJ_per_mole_of_atoms": -50.88, "energy_above_its_rivals_kJ_per_mole_of_atoms": 21.18, "rivals_lowest_mixture_by_shares_of_the_atoms": {"Pb": 0.2, "PdAl": 0.8}, "largest_move_of_an_atom_on_relaxing_angstrom": 0.68, "largest_strain_of_the_cells_shape_percent": 7.0, "passes_the_test_of_stability": false, "test_of_stability": "On relaxing, no atom moves by over 0.6 Å and the cell's shape strains by at most 12%. The crystal also lies at most 5 kJ for each mole of atoms above its rivals, or, if the compound without additives already lies above its own rivals, at most 5 kJ more than that.", "volume_cubic_angstrom_per_atom": 18.717, "density_g_per_cm3": 8.411, "structure_before_relaxing": {"cell_angstrom": [[5.4619, -4.4559, 0.0], [5.4619, 4.4559, 0.0], [-5.4619, 0.0, 7.7178]], "symbols": ["Al", "Al", "Al", "Pd", "Pd", "Pb", "Al", "Pb", "Pd", "Pd", "Al", "Pb", "Al", "Pd", "Pd", "Pb", "Al", "Al", "Pd", "Pd"], "fractional_positions": [[0.75, 0.75, 0.0], [0.23963, 0.23963, 0.33333], [0.76037, 0.26037, 0.16667], [0.99555, 0.99555, 0.33333], [0.00445, 0.50445, 0.16667], [0.25, 0.75, 0.5], [0.73963, 0.23963, 0.83333], [0.26037, 0.26037, 0.66667], [0.49555, 0.99555, 0.83333], [0.50445, 0.50445, 0.66667], [0.25, 0.25, 0.0], [0.73963, 0.73963, 0.33333], [0.26037, 0.76037, 0.16667], [0.49555, 0.49555, 0.33333], [0.50445, 0.00445, 0.16667], [0.75, 0.25, 0.5], [0.23963, 0.73963, 0.83333], [0.76037, 0.76037, 0.66667], [0.99555, 0.49555, 0.83333], [0.00445, 0.00445, 0.66667]]}, "structure_after_relaxing": {"cell_angstrom": [[5.2828, -4.3312, 0.164], [5.2828, 4.3312, 0.164], [-5.0665, -0.0, 8.0227]], "symbols": ["Al", "Al", "Al", "Pd", "Pd", "Pb", "Al", "Pb", "Pd", "Pd", "Al", "Pb", "Al", "Pd", "Pd", "Pb", "Al", "Al", "Pd", "Pd"], "fractional_positions": [[0.7502, 0.7502, 0.01028], [0.18582, 0.18582, 0.25309], [0.73447, 0.23958, 0.14024], [0.97427, 0.97427, 0.28937], [-0.01197, 0.48451, 0.14798], [0.25942, 0.74058, 0.5], [0.76042, 0.26553, 0.85976], [0.26821, 0.26821, 0.6394], [0.51549, 1.01197, 0.85202], [0.55647, 0.55647, 0.71934], [0.2498, 0.2498, -0.01028], [0.73179, 0.73179, 0.3606], [0.23958, 0.73447, 0.14024], [0.44353, 0.44353, 0.28066], [0.48451, -0.01197, 0.14798], [0.74058, 0.25942, 0.5], [0.26553, 0.76042, 0.85976], [0.81418, 0.81418, 0.74691], [1.01197, 0.51549, 0.85202], [0.02573, 0.02573, 0.71063]]}, "additives_sites": "One ordered arrangement, the lowest that the learned potential PET-MAD found on relaxing candidates. It also gave the starting volume.", "unused_percentage": "Where the design's additive is \"none\", nothing is added, and the percentage beside it has no effect.", "run_times": ["search of arrangements with the learned potential PET-MAD (20 atoms): 81 s on 16 vCPUs (AMD EPYC).", "r²SCAN relaxation of the cell, 2 runs (20 atoms): 406 to 436 s each on 16 vCPUs (Intel Xeon).", "r²SCAN bands in the DFT code (20 atoms): 42 s on 16 vCPUs (Intel Xeon)."]}